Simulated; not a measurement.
{"material": "ZrO2 with Ba on 3.12% of the cation sites and compensating vacancies on 1.56% of the O sites, as a (001) film at +1% biaxial strain", "series": ["Fluorite oxides with 1 Ba on cation sites and 1 anion vacancy, in a cell of 32 formula units, as a (001) film at +1% strain: the host changes", "ZrO2 with 1 X on cation sites and 1 anion vacancy, in a cell of 32 formula units, as a (001) film at +1% strain: the element X changes", "ZrO2 with 1 Ba on cation sites and 1 anion vacancy, in a cell of 32 formula units, as a (001) film: the strain changes"], "method": "Plane-wave PAW DFT in our DFT code, with static nuclei, in a neutral periodic cell of 32 formula units, Zr31BaO63. Structures were searched with the learned potential PET-MAD, which also proposed the steps, and relaxed on r²SCAN+rVV10's forces at the k-point (¼, ¼, ¼). Values in r²SCAN, PBEsol and LDA are each relaxed again in that functional, on its own lattice, and HSE06's are single points on the r²SCAN+rVV10 structures. Energies, gaps and charges are taken on four k-points that include Γ, after a search for lower electronic states, which also tries spin in the main method, and in the others if the gap is narrow. A gap is between the last filled and the first empty level there, a defect's included. The smooth cutoff is centred at 570 eV, or 510 eV in HSE06. The film is a bulk cell with no surfaces, whose plane is held at this strain from the same composition's stress-free polar phase (positive is tensile). It can stretch and shear out of that plane. The polar phase's long axis is a, its polar and spacer layers alternate along b, and its polar axis is c. Space groups are those of the pure oxides. Each phase was tested for a plateau by relaxing its atoms further, towards 0.001 eV/Å, and then its cell if they moved, and any fall of over 0.5 meV per formula unit was kept. The cations are in one fixed quasi-random arrangement. Coordinations are Hoppe's effective ones, with their weighted bond lengths. PET-MAD tried each compensating vacancy or guest anion on each site in turn, separately in each stress-free phase. The search for the tetragonal phase leans against forms in which Hf and Zr lose their eighth bond, and of two searches for a sevenfold phase, one that keeps it whole is preferred to one that half collapses. Each rival phase is clamped to the same plane, in the lowest of the orientations that fit it best. The polar phase has the film's named orientation, and is listed again in its own lowest one, which is the fair match for its rivals. Lattices are in the first one's axes. The orientations that are tried follow the pure phase's shape and symmetry, so with dopants or vacancies an untried one can lie lower. The other methods keep the main one's orientations, which needn't be their lowest, as the functionals differ in how far they favour a denser one. A phase that wasn't found may last in an orientation that fits less well. Two cells' levels are lined up by the mean electrostatic potential at their O atoms. There is no vibrational, surface or interface energy.", "known_errors": ["The checks against measurements give mean differences, for r²SCAN+rVV10 unless another method is named. Our marks were set beforehand. A value's is in brackets, and changes between compositions or stresses have to be within 50% of their size, with 80% going the right way.", "The polar phase's lattice constants, against measured ones of HfO2 with Ce, Y or Zr and of ZrO2: 0.6% off on 16 values (mark 1%). This met our marks.", "The HSE06 gap, against a film of Hf0.5Zr0.5O2: 6% too high on 1 value (mark 10%). This met our marks.", "The tetragonal phase's energy over the monoclinic's at 0 K, against the heats of that change in hot HfO2 and ZrO2: 28% too high on 2 values (mark 30%); the change is 98% off. This missed our marks.", "Whether the dopants with which one lab found a high remanent polarisation (Y, La, Sr, Ba, Nd, Sm and Er) favour polar over monoclinic HfO2, at 6.25%, more than those with a low one (Al, Ga, In, Mg, Co and Ni): 42 of 42 pairs go the right way. This met our marks. The order within either group wasn't tested.", "Which way HfO2's phases move with more Y, Sr, Ba, Mg or Ce, against experiment: 5 of 6 go the right way. This met our marks. The wrong one is Mg's.", "Other dopants weren't checked, nor the effects of vacancies or strain.", "VASP's r²SCAN+rVV10 differs by 6% on 23 energies (of 36 meV per formula unit on average).", "In undoped crystals, on 33 energies (of 47 meV per formula unit on average), the differences from the RPA are 6% for r²SCAN+rVV10, 33% for r²SCAN, 13% for PBEsol, 35% for LDA and 50% for HSE06.", "A doped cell's stress-free phases are searched twice, the second time harder. So a lower form may remain.", "Another quasi-random arrangement of the dopants changed 84 energies between phases by 24% on average, and 28 meV per formula unit at most."], "doubts": ["Some of these results are doubtful; see the notes after them."], "energy_over_the_polar_phase_meV_per_formula_unit": {"monoclinic (P2₁/c)": {"r²SCAN+rVV10": -20.7, "r²SCAN": -31.7, "PBEsol": -37.0, "LDA": -26.7, "HSE06": -41.4, "methods_agree_on_the_sign": "yes"}, "antipolar orthorhombic (Pbca)": {"r²SCAN+rVV10": -18.7, "r²SCAN": -14.5, "PBEsol": -16.0, "LDA": -18.4, "HSE06": -12.3, "methods_agree_on_the_sign": "yes"}, "tetragonal (P4₂/nmc)": {"r²SCAN+rVV10": 30.5, "r²SCAN": 26.9, "PBEsol": 26.9, "LDA": 26.9, "HSE06": 25.7, "methods_agree_on_the_sign": "yes"}, "best-oriented polar": {"r²SCAN+rVV10": -5.5, "r²SCAN": -5.2, "PBEsol": -5.1, "LDA": -5.3, "HSE06": -5.5, "methods_agree_on_the_sign": "yes"}}, "lowest_of_these": {"r²SCAN+rVV10": "monoclinic or antipolar (within 2 meV)", "r²SCAN": "monoclinic", "PBEsol": "monoclinic", "LDA": "monoclinic", "HSE06": "monoclinic"}, "changes": {"from": "ZrO2 with Ba on 3.12% of the cation sites and compensating vacancies on 1.56% of the O sites, as a (001) film at 0% biaxial strain", "the monoclinic (P2₁/c) phase's energy over that of the polar phase in the film's named orientation, in meV per formula unit": {"r²SCAN+rVV10": -3.6, "r²SCAN": -2.3, "PBEsol": -4.4, "LDA": -5.7, "HSE06": -3.1, "methods_agree_on_the_sign": "yes"}, "the antipolar orthorhombic (Pbca) phase's energy over that of the polar phase in the film's named orientation, in meV per formula unit": {"r²SCAN+rVV10": -5.6, "r²SCAN": -4.4, "PBEsol": -5.4, "LDA": -6.2, "HSE06": -4.4, "methods_agree_on_the_sign": "yes"}, "the tetragonal (P4₂/nmc) phase's energy over that of the polar phase in the film's named orientation, in meV per formula unit": {"r²SCAN+rVV10": -2.9, "r²SCAN": -5.5, "PBEsol": -1.0, "LDA": 3.2, "HSE06": -7.9, "methods_agree_on_the_sign": "no", "note": "The other case's record lists a doubt on this."}, "the best-oriented polar phase's energy over that of the polar phase in the film's named orientation, in meV per formula unit": {"r²SCAN+rVV10": -5.5, "r²SCAN": -5.2, "PBEsol": -5.1, "LDA": -5.3, "HSE06": -5.5, "methods_agree_on_the_sign": "yes"}, "the polar phase's gap, in eV": {"r²SCAN+rVV10": -0.06, "r²SCAN": -0.05, "PBEsol": -0.05, "LDA": -0.05, "HSE06": -0.06, "methods_agree_on_the_sign": "yes"}, "the polar phase's last filled and first empty levels, in eV": {"HSE06": [-0.02, -0.08]}}, "phases": {"polar orthorhombic (Pca2₁)": {"search": "PET-MAD relaxed 17 starts, of which 17 kept this phase, and r²SCAN+rVV10 refined 1.", "r²SCAN+rVV10": {"a_b_c_A": [5.344, 5.113, 5.079], "angles_deg": [90.1, 90.1, 90.0], "volume_per_cation_site_A3": 34.7, "by_element": {"Ba": {"coordination": 7.0, "bond_A": 2.608, "bader_charge_e": 1.54}, "Zr": {"coordination": 6.6, "bond_A": 2.149, "bader_charge_e": 2.69}, "O": {"coordination": 3.3, "bond_A": 2.15, "bader_charge_e": -1.35}}, "mean_anion_shifts_from_fluorite_A": {"tetragonal_along_a": 0.367, "polar_along_c": 0.278, "antipolar_along_c": 0.274}, "mean_stress_in_the_plane_GPa": 4.0, "rms_shift_from_the_pure_phase_A": 0.13}, "r²SCAN": {"a_b_c_A": [5.361, 5.125, 5.096], "angles_deg": [90.1, 90.1, 90.0]}, "PBEsol": {"a_b_c_A": [5.329, 5.103, 5.066], "angles_deg": [90.1, 90.1, 90.0]}, "LDA": {"a_b_c_A": [5.284, 5.067, 5.022], "angles_deg": [90.1, 90.1, 90.0]}, "gap_eV": {"r²SCAN+rVV10": 4.16, "r²SCAN": 4.17, "PBEsol": 3.65, "LDA": 3.65, "HSE06": 5.23}, "lowest_sites_found": [{"what": "anion vacancy", "bonded_sites": ["Ba", "Zr", "Zr"], "nearest_dopant_A": 2.1}]}, "monoclinic (P2₁/c)": {"search": "PET-MAD relaxed 20 starts, of which 20 kept this phase, and r²SCAN+rVV10 refined 2.", "r²SCAN+rVV10": {"a_b_c_A": [5.344, 5.113, 5.248], "angles_deg": [98.7, 90.1, 90.0], "volume_per_cation_site_A3": 35.44, "by_element": {"Ba": {"coordination": 5.9, "bond_A": 2.566, "bader_charge_e": 1.54}, "Zr": {"coordination": 6.6, "bond_A": 2.147, "bader_charge_e": 2.68}, "O": {"coordination": 3.4, "bond_A": 2.148, "bader_charge_e": -1.34}}, "mean_stress_in_the_plane_GPa": 3.1}, "r²SCAN": {"a_b_c_A": [5.361, 5.125, 5.284], "angles_deg": [98.9, 90.1, 90.0]}, "PBEsol": {"a_b_c_A": [5.329, 5.103, 5.256], "angles_deg": [99.1, 90.1, 90.0]}, "LDA": {"a_b_c_A": [5.284, 5.067, 5.204], "angles_deg": [99.0, 90.1, 90.0]}, "gap_eV": {"r²SCAN+rVV10": 4.18, "r²SCAN": 4.15, "PBEsol": 3.61, "LDA": 3.63, "HSE06": 5.26}, "last_filled_and_first_empty_levels'_shifts_from_the_polar_phase_eV": {"HSE06": [-0.02, 0.0]}, "lowest_sites_found": [{"what": "anion vacancy", "bonded_sites": ["Ba", "Zr", "Zr"], "nearest_dopant_A": 2.1}]}, "antipolar orthorhombic (Pbca)": {"search": "PET-MAD relaxed 18 starts, of which 18 kept this phase, and r²SCAN+rVV10 refined 2.", "r²SCAN+rVV10": {"a_b_c_A": [5.344, 5.113, 5.009], "angles_deg": [89.7, 89.8, 90.0], "volume_per_cation_site_A3": 34.22, "by_element": {"Ba": {"coordination": 7.2, "bond_A": 2.632, "bader_charge_e": 1.54}, "Zr": {"coordination": 6.7, "bond_A": 2.149, "bader_charge_e": 2.68}, "O": {"coordination": 3.3, "bond_A": 2.148, "bader_charge_e": -1.34}}, "mean_stress_in_the_plane_GPa": 2.1}, "r²SCAN": {"a_b_c_A": [5.361, 5.125, 5.024], "angles_deg": [89.8, 89.8, 90.0]}, "PBEsol": {"a_b_c_A": [5.329, 5.103, 5.0], "angles_deg": [89.7, 89.8, 90.0]}, "LDA": {"a_b_c_A": [5.284, 5.067, 4.959], "angles_deg": [89.7, 89.8, 90.0]}, "gap_eV": {"r²SCAN+rVV10": 4.22, "r²SCAN": 4.22, "PBEsol": 3.7, "LDA": 3.71, "HSE06": 5.32}, "last_filled_and_first_empty_levels'_shifts_from_the_polar_phase_eV": {"HSE06": [-0.08, 0.01]}, "lowest_sites_found": [{"what": "anion vacancy", "bonded_sites": ["Ba", "Zr", "Zr"], "nearest_dopant_A": 2.0}]}, "tetragonal (P4₂/nmc)": {"search": "PET-MAD relaxed 1 start, of which 0 kept this phase, and r²SCAN+rVV10 refined 1.", "r²SCAN+rVV10": {"a_b_c_A": [5.344, 5.113, 5.094], "angles_deg": [89.3, 89.2, 90.0], "volume_per_cation_site_A3": 34.79, "by_element": {"Ba": {"coordination": 7.3, "bond_A": 2.606, "bader_charge_e": 1.54}, "Zr": {"coordination": 6.2, "bond_A": 2.137, "bader_charge_e": 2.69}, "O": {"coordination": 3.1, "bond_A": 2.141, "bader_charge_e": -1.35}}, "mean_stress_in_the_plane_GPa": 2.9, "rms_shift_from_the_pure_phase_A": 0.27, "share_of_Hf_and_Zr_with_eight_bonds_of_those_that_vacancies_allow": 0.44}, "r²SCAN": {"a_b_c_A": [5.361, 5.125, 5.116], "angles_deg": [89.5, 88.2, 90.0]}, "PBEsol": {"a_b_c_A": [5.329, 5.103, 5.091], "angles_deg": [89.5, 88.2, 90.0]}, "LDA": {"a_b_c_A": [5.284, 5.067, 5.036], "angles_deg": [89.2, 89.6, 90.0]}, "gap_eV": {"r²SCAN+rVV10": 4.43, "r²SCAN": 4.42, "PBEsol": 3.87, "LDA": 3.92, "HSE06": 5.56}, "last_filled_and_first_empty_levels'_shifts_from_the_polar_phase_eV": {"HSE06": [-0.05, 0.28]}, "lowest_sites_found": [{"what": "anion vacancy", "bonded_sites": ["Ba", "Zr", "Zr", "Zr"], "nearest_dopant_A": 2.1}]}, "best-oriented polar": {"search": "PET-MAD relaxed 18 starts, of which 18 kept this phase, and r²SCAN+rVV10 refined 2.", "r²SCAN+rVV10": {"a_b_c_A": [5.344, 5.113, 5.043], "angles_deg": [90.1, 90.0, 90.0], "volume_per_cation_site_A3": 34.45, "by_element": {"Ba": {"coordination": 6.9, "bond_A": 2.605, "bader_charge_e": 1.53}, "Zr": {"coordination": 6.6, "bond_A": 2.146, "bader_charge_e": 2.68}, "O": {"coordination": 3.3, "bond_A": 2.146, "bader_charge_e": -1.34}}, "mean_stress_in_the_plane_GPa": 1.8}, "r²SCAN": {"a_b_c_A": [5.361, 5.125, 5.057], "angles_deg": [90.1, 90.0, 90.0]}, "PBEsol": {"a_b_c_A": [5.329, 5.103, 5.031], "angles_deg": [90.1, 90.0, 90.0]}, "LDA": {"a_b_c_A": [5.284, 5.067, 4.992], "angles_deg": [90.1, 89.9, 90.0]}, "gap_eV": {"r²SCAN+rVV10": 4.22, "r²SCAN": 4.23, "PBEsol": 3.7, "LDA": 3.7, "HSE06": 5.3}, "last_filled_and_first_empty_levels'_shifts_from_the_polar_phase_eV": {"HSE06": [-0.01, 0.06]}}, "non-polar orthorhombic (Pbcn)": {"not_found": "It wasn't found without stress, so it wasn't tried as a film."}}, "r²SCAN+rVV10_structure_of_the_polar_phase": {"cell_A": [[10.689, 0.0, 0.0], [0.0, 10.226, 0.0], [-0.022, -0.022, 10.159]], "fractional_positions": {"Ba": "0.9919 0.9715 0.9876", "Zr": "0.0186 0.0101 0.4998; 0.9874 0.2402 0.2449; 0.9868 0.2455 0.7520; 0.0167 0.5158 0.0028; 0.0183 0.5023 0.4969; 0.9854 0.7396 0.2600; 0.9915 0.7330 0.7294; 0.2332 0.0106 0.2513; 0.2383 0.0113 0.7498; 0.2601 0.2400 0.9982; 0.2659 0.2415 0.4993; 0.2360 0.5100 0.2490; 0.2371 0.5075 0.7522; 0.2725 0.7443 0.0014; 0.2713 0.7456 0.5021; 0.5147 0.0125 0.0009; 0.5180 0.0118 0.4990; 0.4829 0.2439 0.2492; 0.4855 0.2437 0.7499; 0.5110 0.5056 0.0011; 0.5165 0.5081 0.5024; 0.4847 0.7439 0.2529; 0.4882 0.7441 0.7502; 0.7362 0.0145 0.2468; 0.7360 0.0135 0.7454; 0.7624 0.2477 0.0020; 0.7695 0.2430 0.4990; 0.7351 0.5061 0.2549; 0.7374 0.5096 0.7533; 0.7467 0.7377 0.0128; 0.7642 0.7455 0.5032", "O": "0.1382 0.1471 0.1298; 0.1158 0.1452 0.3760; 0.1373 0.1423 0.6218; 0.1242 0.1593 0.8676; 0.0678 0.4132 0.1775; 0.1847 0.4077 0.4270; 0.0703 0.4112 0.6764; 0.1849 0.4178 0.9316; 0.1372 0.6494 0.1257; 0.1159 0.6404 0.3772; 0.1394 0.6431 0.6235; 0.1097 0.6529 0.8747; 0.0740 0.9044 0.2163; 0.1906 0.9149 0.4459; 0.0658 0.9119 0.6930; 0.2076 0.9057 0.9233; 0.3858 0.1084 0.1235; 0.3663 0.1093 0.3752; 0.3890 0.1100 0.6246; 0.3671 0.1090 0.8745; 0.3189 0.3448 0.1787; 0.4346 0.3432 0.4296; 0.3189 0.3444 0.6781; 0.4317 0.3428 0.9268; 0.3874 0.6080 0.1273; 0.3651 0.6098 0.3759; 0.3894 0.6089 0.6262; 0.3647 0.6103 0.8751; 0.3237 0.8449 0.1800; 0.4370 0.8444 0.4289; 0.3238 0.8430 0.6795; 0.4496 0.8397 0.9313; 0.6311 0.1457 0.1235; 0.6166 0.1433 0.3727; 0.6372 0.1471 0.6228; 0.6102 0.1406 0.8740; 0.5686 0.4069 0.1774; 0.6830 0.4079 0.4288; 0.5707 0.4120 0.6820; 0.6830 0.4149 0.9294; 0.6309 0.6397 0.1331; 0.6135 0.6442 0.3810; 0.6404 0.6444 0.6311; 0.6117 0.6418 0.8804; 0.5768 0.9041 0.1728; 0.6867 0.9102 0.4271; 0.5721 0.9101 0.6768; 0.7091 0.9128 0.9285; 0.8723 0.1209 0.1299; 0.8688 0.1051 0.3761; 0.8891 0.1101 0.6238; 0.8510 0.1337 0.8635; 0.8207 0.3506 0.1767; 0.9338 0.3419 0.4235; 0.8188 0.3485 0.6715; 0.9289 0.3614 0.9207; 0.8820 0.6117 0.1245; 0.8622 0.6094 0.3769; 0.8871 0.6023 0.6231; 0.8659 0.6477 0.8761; 0.8275 0.8489 0.1710; 0.9373 0.8351 0.4434; 0.8238 0.8451 0.6827"}}, "notes_on_the_results": {"doubts": ["The cell that is listed as tetragonal is so only on average. It has distorted with the cell's own period, and only 44% of the Hf and Zr that could have eight bonds keep them. An undistorted tetragonal phase would lie higher."]}, "run_times": ["one phase's search with PET-MAD, and its r²SCAN+rVV10 relaxations in our DFT code, 5 runs (95 atoms): 400 to 1,063 s each on 4 vCPUs (AMD EPYC).", "one phase's search with PET-MAD, and its r²SCAN+rVV10 relaxations in our DFT code, 5 runs (95 atoms): 561 to 2,059 s each on 8 vCPUs (AMD EPYC).", "tighter r²SCAN+rVV10 relaxations of the phases in our DFT code, 6 runs (95 atoms): 64 to 170 s each on 8 vCPUs (AMD EPYC, Intel Xeon).", "one phase's r²SCAN+rVV10 relaxations in our DFT code as a clamped film, with starts and steps from PET-MAD, 5 runs (95 atoms): 142 to 419 s each on 8 vCPUs (AMD EPYC, Intel Xeon).", "r²SCAN+rVV10 single points in our DFT code, with a search for lower electronic states and Bader charges (95 atoms): 1,816 s on 8 vCPUs (Intel Xeon).", "the phases, bands and saddle relaxed again in r²SCAN, in our DFT code, with steps from PET-MAD (95 atoms): 2,284 s on 8 vCPUs (Intel Xeon).", "tighter r²SCAN relaxations of the phases in our DFT code (95 atoms): 516 s on 8 vCPUs (Intel Xeon).", "r²SCAN single points in our DFT code, with a search for lower electronic states (95 atoms): 607 s on 8 vCPUs (AMD EPYC).", "the phases, bands and saddle relaxed again in PBEsol, in our DFT code, with steps from PET-MAD (95 atoms): 3,245 s on 8 vCPUs (Intel Xeon).", "tighter PBEsol relaxations of the phases in our DFT code (95 atoms): 590 s on 8 vCPUs (Intel Xeon).", "PBEsol single points in our DFT code, with a search for lower electronic states (95 atoms): 215 s on 8 vCPUs (Intel Xeon).", "the phases, bands and saddle relaxed again in LDA, in our DFT code, with steps from PET-MAD (95 atoms): 2,980 s on 8 vCPUs (Intel Xeon).", "tighter LDA relaxations of the phases in our DFT code (95 atoms): 264 s on 8 vCPUs (Intel Xeon).", "LDA single points in our DFT code, with a search for lower electronic states (95 atoms): 359 s on 8 vCPUs (Intel Xeon).", "HSE06 single points in our DFT code, with a search for lower electronic states (95 atoms): 3,044 s on 16 vCPUs (AMD EPYC).", "HSE06 single points in our DFT code, with a search for lower electronic states, 3 runs (95 atoms): 12 to 91 s each on one H100."]}